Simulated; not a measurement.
{"formula": "Sc6ZrIn", "space_group": "P4/mmm", "property": "relaxed structure and formation energy", "method": {"name": "r²SCAN", "program": "dft", "known_error": "On alloys and other crystals with few anions or none in our tests, it missed measured formation enthalpies by 0.05 eV per atom and volumes by 1.5% on average. Its competing phases and elements may have used any of our builds. Put on one zero, their energies agreed within 0.13 meV per atom in nine of ten, but about one magnetic run in fifty ended in another state."}, "notes": ["A learned potential took the relaxation's first steps, and DFT finished it. No distortion of lower symmetry was looked for, except any that an order of spins or orbitals brings, so the crystal may be unstable against one.", "The hull is built from a list of measured and predicted phases of these elements, in the same method. Most of those were relaxed by a learned potential and then loosely by DFT, which in a few left the potential's cell as it was.", "In our tests the cohesive energies of 22 transition metals missed by 0.4 eV per atom on average, and a compound carries its elements' errors in proportion.", "The states at the Fermi level are averaged over about 0.1 eV.", "A label such as Sc1 counts that element's sites, in the structure's order.", "The formation energy is relative to hcp Sc (ferromagnetic in r²SCAN, unlike the real metal; the moments lower that metal by about 40 meV per Sc atom), ω-Zr (lower in r²SCAN than its usual form) and tetragonal In.", "Our list of phases has no other structure of this formula, so none was compared."], "caution": "Some of these results are doubtful; see the notes after them.", "values": {"formation_energy_eV_per_atom": -0.142, "energy_above_hull_meV_per_atom": 52, "cohesive_energy_eV_per_atom": 4.17, "band_gap_eV": 0.0, "states_at_fermi_level_per_eV_per_atom": 0.87, "unenhanced_sommerfeld_coefficient_mJ_per_K2_per_mol_of_atoms": 2.06, "density_g_per_cm3": 4.15, "volume_Å3_per_atom": 23.82, "magnetic_order": "antiferromagnetic", "kind_of_order_is_decided_in_this_method": false, "net_moment_μB_per_formula_unit": 0.0, "dimensions_of_bonding": 3, "is_polar": false, "nearest_neighbours_Å": {"Sc–In": 3.22, "Sc–Sc": 3.22, "Sc–Zr": 3.22}, "neighbours": {"Sc1": "8 Sc at 3.22 Å and 4 Zr at 3.25 Å [cuboctahedron]", "Sc2": "8 Sc at 3.22 Å and 4 In at 3.25 Å [cuboctahedron]", "Sc3": "8 Sc (4 at 3.22 and 4 at 3.25 Å), 2 Zr at 3.22 Å and 2 In at 3.22 Å [cuboctahedron]", "Zr": "12 Sc (8 at 3.22 and 4 at 3.25 Å) [cuboctahedron]", "In": "12 Sc (8 at 3.22 and 4 at 3.25 Å) [cuboctahedron]"}, "lowest_mixture_of_other_formulas": [{"formula": "Sc3In", "space_group": "P6_3/mmc", "share_of_atoms": 0.5, "formation_energy_eV_per_atom": -0.382, "structure_is_from": "the Materials Project"}, {"formula": "Sc", "share_of_atoms": 0.359}, {"formula": "ScZr8", "space_group": "P6/mmm", "share_of_atoms": 0.141, "formation_energy_eV_per_atom": -0.02, "structure_is_by_analogy": true}], "energy_above_that_mixture_meV_per_atom": 52}, "structure": {"cell": {"a": 4.592, "c": 9.037}, "sites": [["Sc", "1a", 0, 0, 0], ["Sc", "1b", 0, 0, 0.5], ["Sc", "4i", 0, 0.5, 0.2498], ["Zr", "1c", 0.5, 0.5, 0], ["In", "1d", 0.5, 0.5, 0.5]], "relaxed_in": "r²SCAN", "before_relaxation": {"source": "a calculated one from the Alexandria database", "space_group": "P4/mmm", "cell": {"a": 4.54, "c": 9.137}, "sites": [["Sc", "1a", 0, 0, 0], ["Sc", "1b", 0, 0, 0.5], ["Sc", "4i", 0, 0.5, 0.2467], ["Zr", "1c", 0.5, 0.5, 0], ["In", "1d", 0.5, 0.5, 0.5]]}}, "notes_on_the_results": {"notes": ["The magnetic order is undecided, since the lowest states are too close to rank with confidence. DFT often gives a metal weak moments that the real one lacks, so this one's may not be real."]}, "run_times": {"relaxation_and_ground_state": ["The learned potential PET-MAD, first guess at the structure, which DFT may not use (8 atoms): 19 s on 4 vCPUs (AMD EPYC).", "r²SCAN single point, 7 runs (8 atoms): from 8 s (216 k-points, light settings) to 44 s (512 k-points, spin-polarised) on 4 vCPUs (AMD EPYC), summing to 2.9 min.", "r²SCAN single point, 5 runs (16 atoms, spin-polarised): from 22 s (108 k-points, light settings) to 45 s (256 k-points) on 16 vCPUs (AMD EPYC), summing to 2.5 min.", "r²SCAN relaxation, 2 runs (spin-polarised): 24 s (8 atoms, 192 k-points, 7 steps) and 43 s (16 atoms, 98 k-points, 5 steps) on 16 vCPUs (AMD EPYC).", "r²SCAN single point (16 atoms, 108 k-points, spin-polarised, light settings): 2.1 min on 4 vCPUs (AMD EPYC).", "r²SCAN single point with band energies (16 atoms, 256 k-points, bands at 85 k-points, spin-polarised): 58 s on 16 vCPUs (AMD EPYC).", "Together these used 94 vCPU-minutes."]}}